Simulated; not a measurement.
{"formula": "Ag2AuGaF6", "space_group": "C2/m", "property": "effective masses", "method": {"name": "r²SCAN without spin–orbit coupling or phonons, as the bare bands' conductivity masses, averaged over each edge's carriers at 300 K", "program": "The DFT code and BoltzTraP2 26.3.1"}, "notes": ["A carrier's mass is the harmonic mean over directions.", "The distance to the next band is the least at one k-point, among the states within 0.1 eV of the edge.", "Spin–orbit coupling on its heavy atoms can change the masses markedly.", "Coordinates of k are in the reciprocal axes of the conventional cell.", "The remaining notes are on the crystal's structure and ground state.", "r²SCAN puts Cu's and Ag's filled d levels too high, so such a compound's gap is typically 1 to 2 eV too narrow, and can close."], "caution": "Some of these results are doubtful; see the notes after them.", "structure": {"cell": {"a": 6.992, "b": 8.442, "c": 5.07, "beta": 110.9}, "sites": [["Ag", "4g", 0, 0.1729, 0], ["Au", "2c", 0, 0, 0.5], ["Ga", "2d", 0, 0.5, 0.5], ["F", "4i", 0.3069, 0, 0.6992], ["F", "8j", 0.1534, 0.3425, 0.7432]], "relaxed_in": "r²SCAN", "starting_structure": "a calculated one from the Alexandria database"}, "values": {"electron_mass_mₑ": 0.96, "electron_masses_by_direction_mₑ": {"at 5° from the normal to the bc plane": 0.53, "along b": 1.3, "at 5° from c": 2.1}, "electron_density_of_states_mass_mₑ": 1.1, "effective_density_of_conduction_states_at_300_K_per_cm3": 3e+19, "conduction_bottom_at": "Γ", "distance_to_the_next_conduction_band_eV": 3.57, "hole_mass_mₑ": 3.6, "hole_masses_by_direction_mₑ": {"at 10° from [10−1]": 2.0, "at 9° from [101]": 4.4, "along b": 8.9}, "hole_density_of_states_mass_mₑ": 6.7, "effective_density_of_valence_states_at_300_K_per_cm3": 4.3e+20, "valence_top_at": "near k = (0.21, 0, 0.16)", "distance_to_the_next_valence_band_eV": 0.09}, "ground_state": {"method": "r²SCAN", "program": "dft", "energy_above_hull_meV_per_atom": 42, "magnetic_order": "none"}, "notes_on_the_results": {"notes": ["The gap of these bands, 1.64 eV, is well under HSE06's with spin–orbit coupling, 2.79, so their edges may be other states than the real ones, or have other shapes."], "on_the_method": {"known_error": "We have no test on bands as narrow as its holes', whose masses depend strongly on the functional, and whose real carriers often hop as small polarons."}}, "run_times": {"this_property": ["r²SCAN single point with band energies, 2 runs (10 atoms, 80 k-points): 6 s (bands at 1 k-point) and 18 s (bands at 113 k-points) on 4 vCPUs (AMD EPYC).", "r²SCAN single point with band energies, 4 runs (10 atoms, 80 k-points): from 9 s (bands at 320 k-points) to 11 s (bands at 294 k-points) on 16 vCPUs (AMD EPYC), summing to 40 s.", "BoltzTraP2, band interpolation and Boltzmann transport (10 atoms, 3 bands, 624 irreducible k-points): 6 s on 4 vCPUs (Intel Xeon).", "Together these used 13 vCPU-minutes."]}}